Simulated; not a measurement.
{"formula": "Zr5Si3", "space_group": "P6_3/mcm", "property": "dilute substitutional solute", "of": {"solute": "P"}, "method": {"name": "r²SCAN supercell, relaxed in a fixed cell and corrected for its strain", "program": "dft", "known_error": "In pure non-magnetic metals, plain r²SCAN missed 22 measured heats of solution by 0.13 eV on average and up to 0.5, 32 changes of volume by 0.6 Å³ and up to 3.8, with transition metals' the worst, and 18 bindings with a vacancy by 0.07 eV and up to 0.2, and all three heats at saturation were 0.3 to 0.7 eV too high; no compound was checked."}, "notes": ["One atom of P took the place of one of Si or Zr in a supercell of 48 atoms that repeats every 9.7 Å, and the atoms were relaxed in the fixed cell. Each of three unlike sites was calculated.", "An element's sites are numbered in the order in which the structure lists them."], "caution": "Some of these results are doubtful; see the notes after them.", "structure": {"cell": {"a": 7.998, "c": 5.572}, "sites": [["Zr", "4d", "1/3", "2/3", 0], ["Zr", "6g", 0.2544, 0, 0.25], ["Si", "6g", 0.6114, 0, 0.25]], "relaxed_in": "r²SCAN", "starting_structure": "a measured one from the Crystallography Open Database"}, "values": {"replaces": "Si", "heat_of_solution_from_its_element_eV": -2.91, "chemical_potential_of_the_replaced_atom_for_that_heat_from_its_element_eV": -1.84, "heat_of_solution_at_saturation_eV": 0.08, "change_of_volume_Å3_per_solute_atom": -3.1}, "ground_state": {"method": "r²SCAN", "program": "dft", "energy_above_hull_meV_per_atom": 22, "magnetic_order": "none"}, "notes_on_the_results": {"notes": ["Its heat of solution on Si is −2.91 eV, counted from black P (space group Cmce; measured enthalpies usually start from red P or else from white P, which lies higher), so dissolving it gives off heat. By these energies the host lies above a mixture of other phases, and so can't grow in equilibrium. The conditions that those would set stand in for its growth, with a chemical potential, counted from the element at 0 K, of −1.84 eV for Si. The heat would be 0.76 eV on Zr2 and 1.55 eV on Zr1. At saturation the heat on Si is 0.08 eV, with chemical potentials, counted from the elements at 0 K, of −2.99 eV for P and −1.84 eV for Si, in equilibrium with solid Zr₃Si₂ from the Materials Project and solid Zr₃P₂ (structure by analogy). That heat depends on how stable solid Zr₃P₂ really is, for which only a predicted structure was used. The higher the heat at saturation, the less dissolves. The host lies 22 meV per atom above its competing phases of other formulas, and is taken as level with them for the chemical potentials, which is a convention: setting them by the host and some of those phases could move a heat by many times that much.", "With the P on Si, relaxing moves the nearest atoms: 9 Zr by 0.02 Å inwards on average. The P ends 0.04 Å off the site, and as nearest neighbours has 9 Zr at 2.70 to 2.95 Å. By the cell's stress and the host's bulk modulus, each atom of P would shrink the crystal by 3.1 Å³, or 16% of a mean atom's volume. This state has no moments, and no run started with one on the solute.", "On Zr2 the P would change the volume by +6.7 Å³, ends 2.30 Å off the site, and has 5 Zr at 2.52 to 2.66 Å. On Zr1 it would change the volume by −3.7 Å³, ends 0.72 Å off the site, and has 4 Si at 2.50 to 2.92 Å and 4 Zr at 2.62 to 2.76 Å.", "No site between the atoms was calculated. Each cell was relaxed again after the P had been pushed 0.3 Å off its place, so that no symmetry could hold it. That lowered the cell's energy by 0.20 eV for the lone P on Zr1, and the results above are for that form. A lower form may still have been missed. Zero-point motion and the entropy of vibrations are left out."]}, "run_times": {"this_property": ["Choice of a supercell: 3 s on 16 vCPUs (AMD EPYC).", "r²SCAN single point (16 atoms, 588 k-points): 13 s on 16 vCPUs (AMD EPYC).", "r²SCAN single point, 10 runs: from 13 s (16 atoms, 588 k-points) to 2.3 min (48 atoms, 196 k-points) on 16 vCPUs (AMD EPYC), summing to 11 min.", "r²SCAN relaxation in a fixed cell, 10 runs (48 atoms, 3×3×3 k-mesh): from 21 s (6 steps) to 1.7 min (17 steps) on 16 vCPUs (AMD EPYC), summing to 7.4 min.", "Together these used 4.9 vCPU-hours.", "Its runs, timed or not, include those on the perfect crystal, but not any shared ones behind its elements' energies and its competing phases."]}}